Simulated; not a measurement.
{"formula": "La3Rh2Pd2Sn4", "space_group": "Immm", "property": "electric field gradients and quadrupole couplings", "method": {"name": "r²SCAN", "program": "our DFT code", "known_error": "In our tests on 74 crystals, 83 quadrupole couplings of various elements lay typically 10% from the measured ones, and within 25% four times in five, though small ones can be far off."}, "notes": ["The gradients are for atoms at rest. Vzz is the tensor's principal value of largest size. A coupling is the size of eQVzz/h, for the isotope's tabulated quadrupole moment Q (Stone, IAEA, INDC(NDS)-0833, 2021). A site's number counts its element's sites in the structure's order.", "Spin–orbit coupling is left out, which can move the gradients at and beside Sn. In our tests it moved some heavy elements' by next to nothing, and Bi's in Bi₂Se₃ by over half.", "The gradient at Pd is what is left of large parts that cancel. In our repeats of gradients over 0.3 × 10²¹ V/m² that passed our other checks, our DFT code's and VASP's sizes differed by over a quarter at 3 of 36 sites of Pd and 12 of 55 of Pt."], "caution": "Some of these results are doubtful; see the notes after them.", "structure": {"cell": {"a": 4.283, "b": 4.634, "c": 26.779}, "sites": [["La", "2a", 0, 0, 0], ["La", "4j", 0.5, 0, 0.3487], ["Rh", "4i", 0, 0, 0.2527], ["Pd", "4j", 0.5, 0, 0.0992], ["Sn", "4i", 0, 0, 0.4471], ["Sn", "4j", 0.5, 0, 0.1977]], "relaxed_in": "r²SCAN", "starting_structure": "a calculated one from the Open Quantum Materials Database"}, "values": {"sites": {"La1": {"Vzz_1e21_V_per_m2": -2.15, "asymmetry": 0.69, "Vzz_axis": "along a", "isotope": "139La", "quadrupole_coupling_size_MHz": 10.7, "highest_NQR_line_MHz": 2.18}, "La2": {"Vzz_1e21_V_per_m2": 4.96, "asymmetry": 0.26, "Vzz_axis": "along b", "isotope": "139La", "quadrupole_coupling_size_MHz": 24.7, "highest_NQR_line_MHz": 5.26}, "Rh": {"Vzz_1e21_V_per_m2": -1.54, "asymmetry": 0.1}, "Pd": {"Vzz_1e21_V_per_m2": 14.8, "asymmetry": 0.38, "isotope": "105Pd", "quadrupole_coupling_size_MHz": 237, "highest_NQR_line_MHz": 69.1}, "Sn1": {"Vzz_1e21_V_per_m2": -12.3, "asymmetry": 0.63}, "Sn2": {"Vzz_1e21_V_per_m2": -4.43, "asymmetry": 0.47}}}, "ground_state": {"method": "r²SCAN", "program": "our DFT code", "energy_above_hull_meV_per_atom": 39, "magnetic_order": "none"}, "notes_on_the_results": {"notes": ["At Rh, Pd, Sn1 and Sn2, a coarser mesh of k-points may change the gradient by up to a quarter, or by 0.04 × 10²¹ V/m² where it is small."]}, "run_times": {"this_property": ["Our DFT code, r²SCAN single point with electric field gradients, 2 runs (11 atoms): 15 s (432 k-points) and 19 s (675 k-points) on 16 vCPUs (AMD EPYC)."]}}